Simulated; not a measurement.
{"formula": "Na3PS4", "space_group": "P-42_1c", "property": "relaxed structure and ground state", "method": {"name": "RPBE", "program": "dft", "in_general": "The crystal is relaxed with density functional theory in a plane-wave PAW code, using RPBE, a GGA functional, with spin. DFT starts from a learned potential's guess (PET-MAD or PET-OMat) where that lies near the starting structure, and from the starting structure too where the guess goes far. A few collinear magnetic orders are tried wherever a moment survives, and the relaxation keeps the starting symmetry unless such an order lowers it. All this is at 0 K, for perfectly ordered crystals, without zero-point energy, spin–orbit coupling, a Hubbard U or long-range dispersion forces."}, "structure": {"cell": {"a": 7.174, "c": 7.33}, "sites": [["Na", "2a", 0, 0, 0], ["Na", "4d", 0, 0.5, 0.0948], ["P", "2b", 0, 0, 0.5], ["S", "8e", 0.1471, 0.187, 0.3378]], "relaxed_in": "RPBE", "starting_structure": "a measured one from the Crystallography Open Database", "before_relaxation": {"space_group": "P-42_1c", "cell": {"a": 6.959, "c": 7.083}, "sites": [["Na", "2a", 0, 0, 0], ["Na", "4d", 0, 0.5, 0.0719], ["P", "2b", 0, 0, 0.5], ["S", "8e", 0.1545, 0.1859, 0.3339]]}}, "values": {"volume_Å3_per_atom": 23.57, "density_g_per_cm3": 2.01, "formation_energy_eV_per_atom": -0.848, "band_gap_eV": 2.44, "least_direct_gap_eV": 2.44, "magnetic_order": "none"}, "measured": ["Measured at 300 K: a = 6.959 Å and c = 7.083 Å (Nishimura et al., Journal of Materials Chemistry A, 2017; COD 7229732). The relaxed volume is 10.0% larger. In the measured cell, the relaxed fractional coordinates put every atom within 0.17 Å of its measured place."], "notes_on_the_results": {"notes": ["Relaxed Na₃PS₄: space group P-42_1c, 16 atoms in the primitive cell, 23.57 Å³ per atom, 2.01 g/cm³", "Neighbours: Na1 has 8 S (4 at 3.01 and 4 at 3.59 Å) [NaS₈ triangular dodecahedron]. Na2 has 6 S (2 at 2.91, 2 at 3.05 and 2 at 3.12 Å). P has 4 S at 2.08 Å. S has 1 P at 2.08 Å and 5 Na (4 at 2.91 to 3.12 and 1 at 3.59 Å). The shortest Na–Na distance is 3.65 Å and Na–P 3.65 Å.", "Formation energy: −0.848 eV per atom, from bcc Na (space group Im-3m), black P (space group Cmce; measured enthalpies usually start from red P or else from white P, which lies higher) and orthorhombic S₈ (space group Fddd).", "Magnetism: no moments survive from a start with parallel spins.", "Band gap (RPBE): 2.44 eV, direct, at Γ."]}, "run_times": {"this_calculation": ["RPBE single point, 2 runs (16 atoms): 9 s (36 k-points, spin-polarised) and 20 s (96 k-points) on 4 vCPUs.", "RPBE relaxation (16 atoms, 36 k-points, 6 steps): 26 s on 4 vCPUs (Intel Xeon).", "RPBE single point with band energies, 2 runs (16 atoms, 36 k-points): 11 s (bands at 3 k-points) and 24 s (bands at 24 k-points) on 4 vCPUs (Intel Xeon).", "Together these used 6.0 vCPU-minutes."]}}